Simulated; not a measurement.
{"formula": "MnNi2Pt9", "space_group": "P4/mmm", "property": "Bader charges", "method": {"name": "r²SCAN, with Bader's analysis of the density", "program": "our DFT code", "known_error": "In our tests on over 100 crystals, our DFT code's and VASP's mean charges of an element differed by 0.01 e in the median, and by about 0.3 e at most, in perchlorates, where our DFT code's match a calculation with all the electrons."}, "notes": ["Sites are numbered by element in the order of the structure's list, and are given only where an element's atoms differ by 0.05 e or more.", "A Bader charge is not an oxidation state: in a salt it's usually smaller, and in an alloy it also counts how the atoms share the space.", "Our own script averages the atoms' charges, and gives any maximum of the density on a bond between two like atoms of a non-metal or metalloid to those atoms.", "Electrons between the atoms, as in an electride, count as an atom's unless the density has a maximum there.", "The values leave out spin–orbit coupling.", "The remaining notes are on the crystal's structure and ground state.", "r²SCAN can give a metal moments that are too large, or that the real one lacks, and can choose the wrong order."], "values": {"mean_charges_e": {"Mn": 1.13, "Ni": 0.54, "Pt": -0.25}, "charges_of_unlike_sites_e": {"Pt1": -0.37, "Pt2": -0.19, "Pt3": -0.19, "Pt4": -0.27}, "mean_basin_volumes_Å3": {"Mn": 9.4, "Ni": 9.9, "Pt": 16.1}}, "structure": {"cell": {"a": 3.868, "c": 11.635}, "sites": [["Mn", "1a", 0, 0, 0], ["Ni", "2g", 0, 0, 0.3387], ["Pt", "1c", 0.5, 0.5, 0], ["Pt", "2e", 0, 0.5, 0.5], ["Pt", "2h", 0.5, 0.5, 0.3345], ["Pt", "4i", 0, 0.5, 0.1698]], "relaxed_in": "r²SCAN", "starting_structure": "a calculated one from the Alexandria database"}, "ground_state": {"method": "r²SCAN", "program": "our DFT code", "energy_above_hull_meV_per_atom": 13, "magnetic_order": "ferromagnetic"}, "run_times": {"this_property": ["Our DFT code, r²SCAN single point with Bader charges (12 atoms, 486 k-points, spin-polarised): 37 s on 16 vCPUs (AMD EPYC)."]}}